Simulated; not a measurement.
{"material": "amorphous La₂O₃", "defect": "Zn in place of La", "method": "These results are calculated by density functional theory, in the hybrid HSE06 unless a key names another functional. The film is modelled by 6 periodic cells, with no surface, which were chosen from 9 for a low energy and a wide gap. First the learned potential PET-MAD-S 1.6 quenched them from the melt at about 400 K/ps, with springs to keep hot anions from pairing. r²SCAN then aged each by keeping whichever of over 100 local disturbances lowered it, and r²SCAN+rVV10 relaxed it to zero stress. Plain r²SCAN then relaxed its atoms once more. Each site is a random La atom of a cell. The film only relaxes about the defect, and isn't melted or annealed with it, so an impurity that was there during growth may be bonded otherwise. Our plane-wave PAW DFT code relaxed each charge at fixed volume and spin, first in r²SCAN (500 eV) from distorted starts and from the neighbouring charges' structures, and then in HSE06 (450 eV) from the best of those, at Γ. Spin–orbit coupling and zero-point motion are left out. Charged cells have Kumagai and Oba's correction, and vertical levels that of Gake et al., both in our own code, with the film's dielectric constants from perturbation theory in r²SCAN, at Γ in one to three of its cells.", "known_error": "In our tests, mostly on vacancies, H and main-group guests in oxides and nitrides, a site's thermodynamic level in HSE06 moved by 0.05 eV in VASP at the same structures (root mean square), by 0.2 in a cell four times as large, and by 0.2 with 60% more starts, which moved a mean of six sites by 0.1. Most hardly moved, and a few by 1 eV or more. Those starts moved HSE06's vertical levels by 0.4 eV, and formation energies in both HSE06 and r²SCAN by 0.2, apart from two sites in Si₃N₄. Where we compared them, HSE06's gaps of such cells lay from about 1.5 eV under measured ones (SiO₂ and AlN) to about 1 over (Nb₂O₅), so whether a level near an edge is in a real film's gap isn't settled.", "check_against_measurements": "In HSE06, eleven vertical levels in amorphous oxides were 0.9 eV from measured absorption, photoemission and detrapping energies (root mean square), which misses our bar of 0.6, though an absorption also has the attraction that these leave out. The error in a change was 1.2 eV, against 2.1 for predicting none. HSE06's thermodynamic levels in two silicate glasses failed against redox potentials in melts: under 80% of pairs were in order, and changes were worse than predicting none. A melt compensates each charge and these cells don't, and the errors follow the defect's charge, by about 1 eV for each unit.", "definitions": "A level is the Fermi level at which two relaxed charges are equal in energy, whatever barrier lies between them. A vertical level keeps the atoms of its first charge, and has no attraction between electron and hole. Each method's edges are its own highest filled and lowest empty levels of the same cell with nothing added. They can be tail states, and they and the film's own traps can lie on the miscoordinated atoms that a fast quench leaves. U is the level at which a charge gains an electron less that at which it loses one. It is given only at sites where every carrier is on or beside the defect, and the spin on the Zn changes in both steps with no bond between anions made or broken, so its mean needn't be the difference of the mean levels. A carrier counts as spread if under about half of it lies in a sphere of 15 atoms' volume. So small a cell can't hold a shallow, hydrogen-like state. A state with no unpaired electron is spin-restricted. Each method has its own state of each charge, which is the lowest that it found, except that one with a spread carrier has to be 0.7 eV lower to count, and one with a carrier trapped elsewhere 0.5 eV. Charges that weren't tried can be lower, as the film itself can trap further carriers. A bond is any contact within 0.45 Å of the covalent radii's sum that no third atom bridges at over 80°. Formation energies have the Fermi level at the method's own valence edge, and exchange atoms with hcp Zn and double hcp La. They leave out what the glass itself gained, where undoing the defect shows a gain. If the Zn held all the change, its formal valence would be the charge plus 3. An atom's spin or share is that in its Voronoi cell.", "charges_tried": ["0", "−1"], "site": "6 of 6", "place_angstrom": [2.24, -0.14, 11.68], "bonds_of_the_La_that_was_there_in_r2scan": "O at 2.29, O at 2.39, O at 2.43, O at 2.51, O at 2.66, O at 2.75, O at 2.89 Å", "the_host_cells_atoms_by_number_of_bonds_in_r2scan": {"La": {"5": 3, "6": 23, "7": 14, "8": 2}, "O": {"3": 3, "4": 44, "5": 16}}, "structure_before_relaxing_made_from_the_r2scan_host": {"lattice_angstrom": [[11.763, 0.133, 0.508], [0.148, 12.619, -0.641], [0.507, -0.644, 12.442]], "positions_angstrom": {"La1": [4.9, 6.65, 0.11], "La2": [3.25, 6.05, 3.95], "La3": [11.26, 0.66, 9.32], "La4": [10.27, 8.8, 2.62], "La5": [2.39, 3.33, 6.77], "La6": [8.41, 4.09, 10.87], "La7": [8.56, 5.63, 2.0], "La8": [11.44, 1.19, 5.77], "La9": [11.15, 10.33, 11.17], "La10": [7.39, 9.09, 0.15], "La11": [10.57, 4.49, 8.13], "La12": [5.77, 4.69, 7.75], "La13": [5.37, 11.52, 13.13], "La14": [9.02, 0.75, 11.76], "La15": [5.88, 3.0, 1.33], "La16": [10.83, 2.67, 1.48], "La17": [8.22, 11.24, 5.18], "La18": [4.63, 0.29, 8.05], "La19": [3.09, 0.0, 4.68], "La20": [10.42, 10.08, 7.62], "La21": [5.29, 2.91, 4.64], "La22": [7.67, 7.21, 9.2], "La23": [2.41, 2.78, 2.23], "La24": [2.46, 9.59, 0.31], "La25": [1.73, 9.49, 4.25], "La26": [8.2, 12.56, 1.99], "La27": [4.46, 2.84, 10.71], "La28": [0.79, 7.15, 7.1], "La29": [11.17, 6.83, 11.3], "La30": [8.42, 7.64, 5.76], "La31": [1.03, 3.37, 10.28], "La32": [7.15, 10.84, 9.11], "La33": [8.69, 2.94, 4.54], "La34": [11.38, 5.59, 4.7], "La35": [5.13, 8.79, 6.54], "La36": [3.19, 6.36, 9.71], "La37": [1.31, 6.09, 0.81], "La38": [11.7, 11.97, 2.15], "La39": [7.97, 1.79, 7.76], "La40": [2.54, 10.24, 7.99], "La41": [5.28, 9.07, 2.79], "O42": [1.47, 4.91, 2.9], "O43": [10.33, 1.34, 3.71], "O44": [7.55, 0.8, 4.77], "O45": [3.27, 7.17, 1.8], "O46": [4.41, 1.22, 3.04], "O47": [1.11, 7.24, 4.57], "O48": [9.79, 9.48, 5.41], "O49": [9.73, 9.42, 0.28], "O50": [0.74, 4.85, 6.16], "O51": [6.69, 0.79, 0.65], "O52": [1.86, 7.25, 11.5], "O53": [3.02, 7.94, 7.86], "O54": [6.02, 2.31, 9.01], "O55": [9.95, 2.95, 6.5], "O56": [3.56, 10.74, 2.41], "O57": [0.97, 1.09, 1.41], "O58": [6.95, 3.37, 6.25], "O59": [11.13, 8.57, 9.47], "O60": [6.77, 7.31, 1.73], "O61": [8.06, 9.31, 7.71], "O62": [3.36, 11.28, 6.01], "O63": [6.32, 3.8, 12.03], "O64": [1.75, 2.03, 4.67], "O65": [10.68, 6.77, 1.2], "O66": [4.11, 1.57, 6.24], "O67": [8.5, 3.43, 0.53], "O68": [10.13, 4.22, 3.13], "O69": [8.18, 4.81, 8.68], "O70": [12.67, 11.51, 9.62], "O71": [6.72, 9.39, 4.86], "O72": [3.74, 2.07, 0.28], "O73": [3.93, 10.87, 11.56], "O74": [0.88, 9.51, 6.49], "O75": [3.46, 4.86, 11.63], "O76": [0.66, 9.4, 2.09], "O77": [10.22, 12.44, 6.68], "O78": [3.91, 8.33, 4.59], "O79": [7.13, 3.88, 3.13], "O80": [4.99, 10.53, 8.24], "O81": [4.28, 4.15, 2.76], "O82": [9.38, 6.87, 3.82], "O83": [7.45, 9.13, 10.51], "O84": [1.0, 11.84, 3.81], "O85": [10.2, 6.61, 6.96], "O86": [9.74, 0.25, 0.97], "O87": [6.65, 10.83, 1.75], "O88": [8.63, 6.46, 11.32], "O89": [9.62, 11.54, 9.63], "O90": [4.85, 8.98, 0.29], "O91": [0.86, 3.81, 0.19], "O92": [3.5, 4.12, 8.79], "O93": [6.42, 6.92, 7.04], "O94": [0.72, 11.12, -0.45], "O95": [9.54, 11.03, 2.99], "O96": [9.22, 2.01, 9.71], "O97": [11.63, 1.48, 11.48], "O98": [3.16, 1.04, 9.76], "O99": [0.98, 5.73, 9.03], "O100": [10.74, 4.51, 10.67], "O101": [6.94, -0.33, 7.74], "O102": [5.66, 6.17, 9.94], "O103": [4.16, 4.63, 5.79], "O104": [12.28, 2.61, 8.56], "Zn105": [2.24, -0.14, 11.68]}}, "gap_in_hse06_ev": 4.62, "gap_in_r2scan_ev": 3.64, "levels": [{"charges": "0/−1", "above_valence_edge_in_hse06_ev": 1.07, "below_conduction_edge_in_hse06_ev": 3.55, "above_valence_edge_in_r2scan_ev": 0.5, "notes_on_hse06": ["Here the spin changes on the atoms beside the Zn, and hardly on the Zn itself."]}], "vertical_levels": [{"from_charge": "0", "to_charge": "−1", "above_valence_edge_in_hse06_ev": 2.78, "below_conduction_edge_in_hse06_ev": 1.84}], "states_in_hse06": [{"charge": "0", "unpaired_electrons": 1, "carriers": "on or beside the defect", "lowest_of_the_charges_tried_at_fermi_levels": "below 1.07 eV", "formation_energy_in_r2scan_ev": 7.18, "bonds_of_the_added_Zn": "O at 1.98, O at 1.98, O at 2.06, O at 2.10 Å", "atoms_with_most_spin": [{"atom": "O94", "spin": 0.62, "from_the_added_atom_angstrom": 3.0, "bonds": "La at 2.36, La at 2.45, La at 2.63 Å"}, {"atom": "O73", "spin": 0.35, "from_the_added_atom_angstrom": 2.0, "bonds": "Zn at 1.98, La at 2.32, La at 2.37 Å"}], "other_minima": [{"uncorrected_energy_over_this_in_hse06_ev": 0.58, "unpaired_electrons": 1}], "unpaired_electrons_tried_in_either_method": [1], "starts": {"HSE06": 3, "r²SCAN": 12}, "largest_force_ev_per_angstrom": 0.018, "relaxed_positions_of_atoms_that_moved_over_0.15_angstrom": {"La2": [3.27, 5.86, 4.01], "La3": [11.08, 0.83, 9.21], "La4": [10.47, 8.77, 2.73], "La8": [11.33, 1.01, 5.61], "La9": [11.14, 10.44, 10.96], "La11": [10.4, 4.49, 8.08], "La13": [5.45, 11.38, 13.4], "La16": [10.88, 2.7, 1.3], "La17": [8.09, 11.18, 5.12], "La18": [4.55, 0.28, 8.21], "La19": [3.05, -0.03, 4.84], "La20": [10.53, 10.15, 7.49], "La21": [5.38, 2.78, 4.7], "La22": [7.55, 7.23, 9.29], "La23": [2.44, 2.67, 2.34], "La24": [2.54, 9.51, 0.2], "La25": [1.74, 9.44, 3.99], "La26": [8.41, 12.52, 1.99], "La34": [11.38, 5.66, 4.56], "La35": [5.0, 8.69, 6.61], "La38": [11.89, 12.03, 1.84], "La39": [7.88, 1.68, 7.68], "La40": [2.4, 10.28, 8.04], "La41": [5.28, 8.94, 2.87], "O42": [1.55, 4.79, 2.82], "O43": [10.41, 1.33, 3.53], "O46": [4.34, 1.09, 3.17], "O47": [0.51, 7.52, 3.45], "O49": [9.79, 9.51, 0.04], "O50": [1.45, 5.35, 5.7], "O51": [6.71, 0.77, 0.86], "O56": [3.68, 10.67, 2.67], "O57": [1.06, 1.2, 1.09], "O61": [8.18, 9.21, 7.77], "O62": [3.24, 11.44, 6.24], "O70": [12.17, 11.4, 8.93], "O71": [6.63, 9.29, 4.95], "O72": [3.83, 2.22, 0.41], "O73": [3.61, 11.08, 12.01], "O74": [0.93, 9.34, 6.28], "O76": [0.81, 9.67, 1.74], "O77": [10.08, 12.39, 6.59], "O78": [3.76, 8.19, 4.66], "O81": [4.3, 4.0, 2.92], "O84": [1.02, 11.79, 3.66], "O85": [10.37, 6.41, 6.73], "O86": [9.81, 0.24, 0.84], "O87": [6.77, 10.79, 1.96], "O89": [9.44, 11.58, 9.66], "O90": [4.89, 9.15, 0.37], "O91": [0.67, 4.05, 0.02], "O94": [1.0, 11.02, -0.98], "O95": [9.83, 11.04, 2.86], "O96": [9.02, 2.02, 9.66], "O97": [11.34, 1.64, 11.34], "O98": [3.25, 0.85, 10.16], "O100": [10.64, 4.61, 10.53], "O101": [6.82, -0.4, 7.64], "O103": [4.32, 4.54, 5.83], "Zn105": [2.93, 0.26, 12.01]}}, {"charge": "−1", "unpaired_electrons": 0, "lowest_of_the_charges_tried_at_fermi_levels": "above 1.07 eV", "formation_energy_in_r2scan_ev": 7.67, "correction_included_in_hse06_ev": 0.21, "bonds_of_the_added_Zn": "O at 1.94, O at 1.99, O at 2.08, O at 2.12 Å", "unpaired_electrons_tried_in_either_method": [0], "starts": {"HSE06": 1, "r²SCAN": 8}, "largest_force_ev_per_angstrom": 0.032, "relaxed_positions_of_atoms_that_moved_over_0.15_angstrom": {"La2": [3.27, 5.82, 4.03], "La3": [11.09, 0.82, 9.21], "La4": [10.5, 8.77, 2.65], "La8": [11.27, 0.91, 5.53], "La9": [11.05, 10.36, 10.96], "La11": [10.4, 4.45, 8.08], "La13": [5.52, 11.34, 13.52], "La16": [10.9, 2.69, 1.3], "La17": [7.97, 11.11, 5.05], "La18": [4.53, 0.27, 8.23], "La19": [3.01, -0.02, 4.88], "La20": [10.47, 10.15, 7.46], "La21": [5.39, 2.77, 4.73], "La23": [2.45, 2.66, 2.35], "La24": [2.47, 9.65, -0.05], "La25": [1.74, 9.43, 3.94], "La26": [8.46, 12.51, 2.0], "La34": [11.39, 5.66, 4.54], "La35": [4.98, 8.6, 6.65], "La38": [11.91, 11.99, 1.71], "La39": [7.91, 1.61, 7.67], "La40": [2.34, 10.27, 8.02], "La41": [5.23, 8.86, 2.88], "O42": [1.55, 4.78, 2.83], "O43": [10.35, 1.35, 3.45], "O45": [3.47, 7.03, 1.89], "O46": [4.32, 1.11, 3.22], "O47": [0.51, 7.51, 3.39], "O48": [9.59, 9.5, 5.33], "O49": [9.74, 9.43, 0.12], "O50": [1.43, 5.33, 5.7], "O51": [6.75, 0.79, 0.92], "O52": [1.84, 7.13, 11.4], "O55": [9.99, 2.8, 6.51], "O56": [3.75, 10.69, 2.82], "O57": [1.12, 1.18, 1.08], "O61": [8.14, 9.17, 7.77], "O62": [3.13, 11.55, 6.33], "O64": [1.59, 1.94, 4.77], "O70": [12.09, 11.34, 8.93], "O71": [6.59, 9.2, 4.97], "O72": [3.86, 2.28, 0.43], "O73": [3.95, 11.1, 11.97], "O74": [0.89, 9.33, 6.26], "O76": [0.91, 9.64, 1.67], "O77": [10.09, 12.4, 6.6], "O78": [3.73, 8.15, 4.69], "O81": [4.31, 3.97, 2.97], "O84": [1.04, 11.74, 3.64], "O85": [10.35, 6.36, 6.7], "O86": [9.79, 0.22, 0.8], "O87": [6.87, 10.71, 2.07], "O89": [9.33, 11.63, 9.6], "O90": [4.88, 9.12, 0.42], "O91": [0.67, 4.06, 0.05], "O92": [3.43, 3.98, 8.83], "O94": [0.74, 10.95, -0.93], "O95": [9.93, 11.05, 2.85], "O96": [9.06, 2.05, 9.63], "O97": [11.34, 1.64, 11.34], "O98": [3.29, 0.83, 10.19], "O99": [0.96, 5.65, 8.89], "O100": [10.65, 4.6, 10.54], "O101": [6.8, -0.45, 7.6], "O103": [4.32, 4.52, 5.86], "Zn105": [3.05, 0.18, 12.05]}}]}